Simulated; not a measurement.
{"formula": "Mg2ZrCo9", "space_group": "R-3m", "property": "relaxed structure and formation energy", "method": {"name": "r²SCAN", "program": "dft", "known_error": "On magnetic metals in our tests, it missed measured formation enthalpies by 0.08 eV per atom and volumes by 2% on average. Its competing phases and elements may have used any of our builds. Put on one zero, their energies agreed within 0.13 meV per atom in nine of ten, but about one magnetic run in fifty ended in another state."}, "notes": ["A learned potential took the relaxation's first steps, and DFT finished it. No distortion of lower symmetry was looked for, except any that an order of spins or orbitals brings, so the crystal may be unstable against one.", "The hull is built from a list of measured and predicted phases of these elements, in the same method. Most of those were relaxed by a learned potential and then loosely by DFT, which in a few left the potential's cell as it was.", "In our tests the cohesive energies of 22 transition metals missed by 0.4 eV per atom on average, and a compound carries its elements' errors in proportion.", "The states at the Fermi level are averaged over about 0.1 eV.", "A label such as Co1 counts that element's sites, in the structure's order.", "The formation energy is relative to hcp Mg, ω-Zr (lower in r²SCAN than its usual form) and ferromagnetic fcc Co (lower in r²SCAN than its usual form).", "Our list of phases has no other structure of this formula, so none was compared.", "r²SCAN puts the magnetic metals Cr, Fe and Co too low in energy beside many of their compounds, so one that has been made can seem unstable, most of all where that element is among its competing phases. In our tests, the formation energies of CoSb, Co₂P, Zr₂Co, HfCo₂, FeGe, FeSi and Cr₃Si lay about 0.1 to 0.2 eV per atom above measured ones, but those of Pt's alloys with Cr or Fe (CrPt₃, FePt, FePt₃ and Fe₃Pt) lay about as far below.", "r²SCAN can give a metal moments that are too large, or that the real one lacks, and can choose the wrong order."], "structure": {"cell": {"a": 4.807, "c": 23.432}, "sites": [["Mg", "6c", 0, 0, 0.1443], ["Zr", "3a", 0, 0, 0], ["Co", "3b", 0, 0, 0.5], ["Co", "6c", 0, 0, 0.3339], ["Co", "18h", 0.1651, 0.8349, 0.2497]], "relaxed_in": "r²SCAN", "before_relaxation": {"source": "a calculated one from the Alexandria database", "space_group": "R-3m", "cell": {"a": 4.806, "c": 23.579}, "sites": [["Mg", "6c", 0, 0, 0.143], ["Zr", "3a", 0, 0, 0], ["Co", "3b", 0, 0, 0.5], ["Co", "6c", 0, 0, 0.3354], ["Co", "18h", 0.1637, 0.8363, 0.2496]]}}, "values": {"formation_energy_eV_per_atom": -0.038, "energy_above_hull_meV_per_atom": 40, "cohesive_energy_eV_per_atom": 4.34, "band_gap_eV": 0.0, "states_at_fermi_level_per_eV_per_atom": 0.91, "unenhanced_sommerfeld_coefficient_mJ_per_K2_per_mol_of_atoms": 2.14, "density_g_per_cm3": 7.12, "volume_Å3_per_atom": 13.02, "magnetic_order": "ferromagnetic", "kind_of_order_is_decided_in_this_method": true, "net_moment_μB_per_formula_unit": 13.82, "dimensions_of_bonding": 3, "is_polar": false, "nearest_neighbours_Å": {"Co–Co": 2.38, "Zr–Co": 2.78, "Mg–Co": 2.79}, "neighbours": {"Mg": "12 Co (6 at 2.79, 3 at 2.82 and 3 at 2.83 Å), 3 Mg at 2.97 Å and 1 Zr at 3.38 Å", "Zr": "18 Co (6 at 2.78 and 12 at 3.10 Å) and 2 Mg at 3.38 Å", "Co1": "6 Co at 2.40 Å and 6 Mg at 2.82 Å [icosahedron]", "Co2": "9 Co (3 at 2.40, 3 at 2.41 and 3 at 2.78 Å) and 3 Zr at 2.78 Å", "Co3": "7 Co at 2.38 to 2.43 Å, 3 Mg (2 at 2.79 and 1 at 2.83 Å) and 2 Zr at 3.10 Å [icosahedron]"}, "lowest_mixture_of_other_formulas": [{"formula": "Co", "share_of_atoms": 0.431}, {"formula": "Zr6Co23", "space_group": "Fm-3m", "share_of_atoms": 0.403, "formation_energy_eV_per_atom": -0.195, "structure_is_from": "the Materials Project"}, {"formula": "Mg", "share_of_atoms": 0.167}], "energy_above_that_mixture_meV_per_atom": 40}, "run_times": {"relaxation_and_ground_state": ["The learned potential PET-OMat, first guess at the structure, which DFT may not use (12 atoms): 9 s on 4 vCPUs (Intel Xeon).", "r²SCAN single point, 2 runs (12 atoms, spin-polarised): 29 s (64 k-points) and 62 s (242 k-points, light settings) on 4 vCPUs.", "r²SCAN relaxation, 6 runs (spin-polarised): from 22 s (12 atoms, 256 k-points, 7 steps) to 2.9 min (24 atoms, 392 k-points, 5 steps) on 16 vCPUs, summing to 5.8 min.", "r²SCAN single point, 8 runs (12 atoms, light settings): from 11 s (242 k-points) to 34 s (242 k-points, spin-polarised) on 4 vCPUs, summing to 3.3 min.", "r²SCAN single point, 10 runs (spin-polarised): from 11 s (24 atoms, 121 k-points, light settings) to 48 s (24 atoms, 392 k-points) on 16 vCPUs, summing to 4.9 min.", "r²SCAN single point with band energies (12 atoms, 700 k-points, bands at 154 k-points, spin-polarised): 54 s on 16 vCPUs (Intel Xeon).", "Together these used 3.4 vCPU-hours."]}}